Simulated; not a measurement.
{"property": "core-level binding energies and their shifts (XPS)", "surface": "bare Ge(100), with buckled dimers (p(2×2))", "species": "InMe3 (trimethylindium), after a reaction on the surface. It is split into C2H6In (bonded to the surface's Ge) and CH3 (bonded to the surface's Ge). Within the adsorbate 1 In–C bond opened.", "structure_from": "r²SCAN+rVV10 in our DFT code relaxed it, after a search with a learned potential. That search was for the whole adsorbate and met this product on the way, so other products may lie lower, and the barrier to it wasn't calculated. In that functional it lies at -2.47 eV from the clean slab and the free adsorbate.", "series": ["Core levels of the products of the adsorption of the compounds MMe3 on bare Ge(100), with buckled dimers (p(2×2)), changing the central atom M", "Core levels of the products of the adsorption of InMe3 on the bare (100) faces of group IV, changing the crystal", "Core levels of the products of the adsorption of InMe3 on Ge(100), changing how the surface is ended"], "slab": "The slab was cut from the bulk crystal, with 7 atomic layers and an H-capped back. The lowest 2 layers and their H are held. Here its cell has 56 Ge, 25 H, In and 3 C in all, on 1.28 nm², which makes 0.78 of the added species per nm². The p(2×2) buckling stands in for the real face's closely related c(4×2).", "definition": "A binding energy is the energy that takes one electron out of that atom's core shell, with the other electrons relaxed and the nuclei held, as in the main line of an X-ray photoelectron spectrum (XPS). It counts from the clean face's vacuum level, with the substrate's own lines held where they are on the clean face, as spectra are aligned in practice. A measured spectrum counts from the sample's Fermi level, and so lies several eV lower, so it's the distances between the lines here, the substrate's included, that compare with one. A shift is this line less the other, so that a positive one is a higher binding energy. Its initial-state part is the change in the depth of the shell's Kohn–Sham level without a hole, and its final-state part is the rest, which is negative where the hole is better screened. Satellites, multiplets and vibrations are left out.", "method": "Plane-wave PAW DFT in VASP 6.6.1, in r²SCAN, HSE06 and PBEsol, all on that one structure, with a cutoff of 450 eV, real-space projectors, Gaussian smearing of 0.05 eV, a shifted 2×2 mesh, and the Coulomb kernel cut off across the vacuum. The PAW files are Ge_d, H, In_d and C. Each energy is the difference of two self-consistent total energies, with and without the hole (ΔSCF). The hole is spherical and has no spin, and the rest of the core is frozen. The runs have no spin. The electron leaves the slab. Our own classical correction turns the thin slab, with a hole in every cell, into a thick solid with one hole. It treats the hole as a charge in a layered dielectric (after Komsa and Pasquarello, Phys. Rev. Lett. 110, 095505, 2013), whose permittivity is the slab's own answer to a field in r²SCAN. With a hole the bands' fillings are held, with few or no empty bands, so VASP's warnings of too few bands and of their order are expected. The energy is minimised until a step gains under 3 meV, or for at most 16 steps (twice, if those still gain over 30), in PBEsol from the ground state's orbitals, and then in each other functional from the last one's. That aims at the state which grows out of the ground state, though where the hole pulls an empty level down, electrons can drift into it. Ge's 3d shell is in the valence, so a hole in its 3p shell stands in for one in 3d. HSE06 took one point of that mesh, plus r²SCAN's change from there to the whole mesh. Charges are Bader's, from critic2, and count the hole's own. They're only a rough guide to a shift, since a hole makes its atom's basin swell, and the border between two atoms of one element moves easily. So a species' gain of Bader electrons overstates what the hole draws from the slab, most of all where its atom is bonded to the surface. A bond here is a distance within about 0.4 Å of the sum of two covalent radii.", "scale": "The calculation gives only differences, so each functional is made to match one measured line of each element, which no shift depends on: In 3d5/2 at 443.9 eV from the Fermi level in indium (as given by the X-Ray Data Booklet), with HSE06 made to match r²SCAN on InMe3 gas instead; C 1s at 290.84 eV in CH4 gas (as given by Wang and Chong, 2025); Ge 3d5/2 at 36.85 eV in GeH4 gas (our estimate from the unresolved doublet's 36.9 eV in Perry and Jolly, 1973, on a later calibration). ", "known_errors": "Our lab check was on bare and ended faces of Si, Ge, diamond and SiC, small organic molecules on Si and Ge, and bare III–V faces. r²SCAN missed 31 measured shifts between two lines of one element in one sample by 0.12 eV on average, or 25% of their mean size (HSE06 by 0.12 eV and PBEsol by 0.14 eV), and by 0.6 at most, and had the right sign in 24 of the 25 of 0.2 eV or more. It missed 6 distances between lines of unlike elements by 0.17 eV on average, or 0.06% (HSE06 by 0.16 eV and PBEsol by 0.24 eV), and by 0.3 at most. In a change of those from one species or surface to another it missed by 0.23 eV, or 25% of the changes' mean size. That met our own marks. It had no case like this one, with such a species on this sort of substrate, so these values' errors may be larger. The scale of In is set in a metallic crystal, and carries over to other materials less well. On such scales r²SCAN's binding energies of gases were off from measurements by -0.1 to +0.1 eV for Sn, -1.2 to -0.3 eV for Ti, -1.1 to -0.3 eV for Cr, +0.3 to +0.4 eV for Fe and +0.2 to +0.9 eV for Co (at most 0.3%), and no other element was tested. A distance between such a line and another element's has that error too, and shifts between like compounds should be surer. On the molecules by which we chose the PAW files, r²SCAN's shifts differed on average from those of all-electron PySCF, whose whole core relaxes, by 0.04 eV for In (2%; 3 molecules; 0.08 eV in the final-state part alone), 0.05 eV for C (1%; 10 molecules; 0.03 eV in the final-state part alone) and 0.04 eV for Ge (1%; 5 molecules; 0.10 eV in the final-state part alone). In tests on a few insulators and semiconductors, a line moved by 0.03 eV on average and 0.16 at most with the holes twice as far apart, at the same coverage (21 holes, in PBEsol); by 0.03 eV on average and 0.10 at most with a thicker slab (9 holes, in PBEsol); by 0.01 eV on average and 0.08 at most with a finer k-mesh (15 holes, in PBEsol); by 0.03 eV on average and 0.13 at most with a cutoff of 600 eV and exact projectors (9 holes, in r²SCAN). No shift of a surface species from a free molecule was checked against measurements, and such a one also has the error of the face's vacuum level. The lines are for this coverage, and include the field of the species in the other cells. In three PBEsol tests outside metals, a quarter of the coverage moved a line by 0.14 to 0.37 eV, or 14 to 27% of the species' change to the vacuum level. A line also depends on its structure: bonds 0.02 Å shorter moved one molecule's Hf 4f by 0.22 eV.", "substrate": {"about": "Its own lines are of a hole on one atom near the clean slab's middle, which is only 4 Å under its outermost atoms, moved by their initial-state shifts to the mean of that element's atoms there.", "binding_energy_eV": {"Ge 3d5/2": {"r²SCAN": 33.8, "HSE06": 33.82, "PBEsol": 33.82}}, "standard_deviation_of_those_atoms'_levels_in_r²SCAN_eV": {"Ge": 0.07}, "electronic_permittivity_in_the_slab's_middle_in_r²SCAN": 16.7, "change_of_the_vacuum_level_from_the_clean_face's_in_r²SCAN_eV": -0.48}, "lines": [{"line": "In 3d5/2", "atom": "In1", "which_is": "In in C2H6In, bonded to 2 C, and to Ge of the surface", "atoms_like_it_with_itself": 1, "bond_lengths_ang": {"C": [2.17, 2.17], "surface Ge": [2.6]}, "height_over_the_clean_face's_outermost_heavy_atom_ang": 1.5, "binding_energy_eV": {"r²SCAN": 449.27, "HSE06": 449.25, "PBEsol": 449.16}, "shifts": [{"from": "free InMe3's In bonded to 3 C", "eV": {"r²SCAN": -1.23, "HSE06": -1.24, "PBEsol": -1.35}, "initial-state_part_in_r²SCAN_eV": 1.11, "final-state_part_in_r²SCAN_eV": -2.34}], "in_r²SCAN": {"bader_charge_without_and_with_the_hole_e": [0.97, 1.12], "species'_gain_of_bader_electrons_with_the_hole": 0.57, "correction_for_the_hole's_images_already_included_eV": 2.47}}, {"line": "C 1s", "atom": "C2", "which_is": "C in CH3, bonded to 3 H, and to Ge of the surface", "atoms_like_it_with_itself": 1, "bond_lengths_ang": {"H": [1.09, 1.09, 1.09], "surface Ge": [1.97]}, "height_over_the_clean_face's_outermost_heavy_atom_ang": 1.4, "binding_energy_eV": {"r²SCAN": 288.59, "HSE06": 288.57, "PBEsol": 288.6}, "shifts": [{"from": "free InMe3's C bonded to 3 H and In", "eV": {"r²SCAN": -0.76, "HSE06": -0.82, "PBEsol": -0.87}, "initial-state_part_in_r²SCAN_eV": 1.04, "final-state_part_in_r²SCAN_eV": -1.8}], "in_r²SCAN": {"bader_charge_without_and_with_the_hole_e": [-0.34, -1.2], "species'_gain_of_bader_electrons_with_the_hole": 0.4, "correction_for_the_hole's_images_already_included_eV": 2.51}}, {"line": "C 1s", "atom": "C3", "which_is": "C in C2H6In, bonded to 3 H and In", "atoms_like_it_with_itself": 2, "bond_lengths_ang": {"H": [1.09, 1.09, 1.09], "In": [2.17]}, "height_over_the_clean_face's_outermost_heavy_atom_ang": 2.6, "binding_energy_eV": {"r²SCAN": 288.47, "HSE06": 288.48, "PBEsol": 288.51}, "shifts": [{"from": "free InMe3's C bonded to 3 H and In", "eV": {"r²SCAN": -0.88, "HSE06": -0.91, "PBEsol": -0.97}, "initial-state_part_in_r²SCAN_eV": 0.91, "final-state_part_in_r²SCAN_eV": -1.79}], "in_r²SCAN": {"bader_charge_without_and_with_the_hole_e": [-0.41, -1.23], "species'_gain_of_bader_electrons_with_the_hole": 0.35, "range_of_the_like_atoms'_initial-state_shifts_from_this_one_eV": [0.0, 0.09], "correction_for_the_hole's_images_already_included_eV": 2.74}}, {"line": "Ge 3d5/2", "atom": "Ge4", "which_is": "surface Ge bonded to 3 Ge, and to C of the species", "atoms_like_it_with_itself": 1, "bond_lengths_ang": {"Ge": [2.46, 2.46, 2.52], "species C": [1.97]}, "height_over_the_clean_face's_outermost_heavy_atom_ang": -0.4, "binding_energy_eV": {"r²SCAN": 33.75, "HSE06": 33.79, "PBEsol": 33.77}, "shifts": [{"from": "the substrate's own line", "eV": {"r²SCAN": -0.05, "HSE06": -0.04, "PBEsol": -0.05}, "initial-state_part_in_r²SCAN_eV": -0.18, "final-state_part_in_r²SCAN_eV": 0.13}], "in_r²SCAN": {"bader_charge_without_and_with_the_hole_e": [0.4, 0.07], "correction_for_the_hole's_images_already_included_eV": 2.25}}, {"line": "Ge 3d5/2", "atom": "Ge5", "which_is": "surface Ge bonded to 3 Ge, and to In of the species", "atoms_like_it_with_itself": 1, "bond_lengths_ang": {"Ge": [2.46, 2.51, 2.52], "species In": [2.6]}, "height_over_the_clean_face's_outermost_heavy_atom_ang": -0.3, "binding_energy_eV": {"r²SCAN": 33.63, "HSE06": 33.69, "PBEsol": 33.68}, "shifts": [{"from": "the substrate's own line", "eV": {"r²SCAN": -0.17, "HSE06": -0.13, "PBEsol": -0.14}, "initial-state_part_in_r²SCAN_eV": -0.17, "final-state_part_in_r²SCAN_eV": 0.0}], "in_r²SCAN": {"bader_charge_without_and_with_the_hole_e": [-0.15, -0.46], "correction_for_the_hole's_images_already_included_eV": 2.28}}], "agreement_of_the_functionals": {"shifts_whose_sign_they_agree_on": 4, "shifts_whose_sign_they_disagree_on": 0, "other_shifts_within_0.1_eV_of_zero_in_one_or_more": 1, "their_mean_span": "0.07 eV, or 12% of the shifts' mean size"}, "clean_face's_top_atoms'_binding_energies_in_r²SCAN_eV": ["Ge bonded to 3 Ge, 0.0 Å deep: 33.29", "Ge bonded to 4 Ge, 1.6 Å deep: 33.65", "Ge bonded to 3 Ge, 0.8 Å deep: 33.86"], "structure": {"about": "In Å, with z along the outward normal. The atoms with lines are numbered, and the rest of the species and the slab's nearest atoms follow.", "cell_ang": [[11.313, 0.0, 0.0], [0.0, 11.313, 0.0], [0.0, 0.0, 24.0]], "atoms": ["In1 0.00 0.00 0.00", "C2 -2.61 4.04 -0.09", "C3 -1.75 -0.61 1.12", "Ge4 -2.13 3.57 -1.94", "Ge5 -0.32 1.83 -1.83", "H -1.57 -0.43 2.18", "H -1.93 -1.67 0.98", "H -2.64 -0.05 0.81", "H -2.99 3.15 0.43", "H -3.39 4.80 -0.10", "H -1.74 4.43 0.44", "C 1.94 -0.97 0.14", "H 2.34 -0.89 1.16", "H 1.81 -2.03 -0.09", "H 2.63 -0.50 -0.55", "Ge -3.98 2.49 -3.13", "Ge -1.04 5.42 -3.14", "Ge 1.56 2.67 -3.18", "Ge -1.20 -0.07 -3.22", "Ge -7.56 -2.30 -2.33", "Ge -9.69 -3.19 -3.16", "Ge -6.67 -0.17 -3.15", "Ge -3.32 -0.91 -2.35", "Ge -10.67 -4.86 -1.55", "Ge -4.99 0.80 -1.54"]}, "run_times": ["the ground state of a slab in VASP, in PBEsol and then r²SCAN, with its answer to a field (85 atoms): 1,091 s on 16 vCPUs (AMD EPYC).", "the ground state of a slab in VASP, in PBEsol and then r²SCAN and then HSE06 (85 atoms): 2,252 s on 16 vCPUs (AMD EPYC).", "a core hole of a slab in VASP, in PBEsol and then r²SCAN, 5 runs (85 atoms): 474 to 862 s each on 16 vCPUs (AMD EPYC, Intel Xeon).", "a core hole of a slab in VASP, in PBEsol and then r²SCAN and then HSE06, 5 runs (85 atoms): 1,501 to 2,008 s each on 16 vCPUs (AMD EPYC)."]}